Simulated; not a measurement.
{"formula": "V12PdGa3", "space_group": "Pmmm", "property": "orbital make-up of the electronic states", "method": {"name": "r²SCAN, with Löwdin's projections of the states", "program": "our DFT code", "known_error": "In our tests on 61 crystals, our DFT code and VASP agreed within 0.05 eV on a centre and 1 point on a share nine times in ten, but another choice of orbitals often changes a share by 10 to 60% of itself, and typically moves a centre by 0.1 eV, or by 0.3 for an early metal's d and 0.7 for a metal's p."}, "notes": ["Our DFT code projects the states on free atoms' orbitals, made orthogonal by Löwdin's method, and our own script averages over energy, so counts and shares are approximate.", "A shell's centre is the mean energy of the middle 80% of its filled states, over all its element's atoms, and its marks are the means around their 10% and 90% points. Its count includes its share of the bonds, so a formally empty shell has one too.", "Energies are from the Fermi level, and states are counted down to −12 eV, or −17 for V 3d, Ga 4s and Ga 4p. A shell may have gaps between its marks, so its centre is a mean and needn't be a level. Weight in a distant band can pull a mark far out, and the centre too.", "Densities of states are of both spins, and are converged to about 5%, except beside narrow peaks and in dips. Those at the Fermi level are averaged over about 0.1 eV, so beside a steep edge they take in its tail.", "The rest of the states lies in shells that aren't named, such as most elements' outer s, or in no orbital, as between the atoms. Most metals' empty p shells aren't projected on, so their neighbours' counts and shares take in part of that weight.", "The remaining notes are on the crystal's structure and ground state.", "r²SCAN can give a metal moments that are too large, or that the real one lacks, and can choose the wrong order."], "values": {"filled_shells": {"V 3d": {"electrons_per_atom": 4.0, "centre_eV": -1.54, "lower_mark_eV": -3.7, "upper_mark_eV": -0.3}, "Pd 4d": {"electrons_per_atom": 9.0, "centre_eV": -4.61, "lower_mark_eV": -5.0, "upper_mark_eV": -2.9}, "Ga 4s": {"electrons_per_atom": 1.2, "centre_eV": -7.33, "lower_mark_eV": -8.4, "upper_mark_eV": -4.1}, "Ga 4p": {"electrons_per_atom": 2.7, "centre_eV": -2.93, "lower_mark_eV": -4.9, "upper_mark_eV": -1.1}}, "states_at_the_fermi_level_per_eV_per_atom": 1.05, "mean_states_per_eV_per_atom_in_ranges_from_the_fermi_level": {"−1.5 to 0 eV": 1.14, "−0.3 to 0 eV": 1.05, "0 to 0.3 eV": 1.07, "0 to 1.5 eV": 0.84}, "shares_at_the_fermi_level_percent": {"V 3d": 85, "Ga 4p": 4, "Pd 4d": 2, "the rest": 9}, "states_at_the_fermi_level_per_eV_per_atom_of_its_element": {"V 3d": 1.18, "Pd 4d": 0.27, "Ga 4s": 0.021, "Ga 4p": 0.23}}, "structure": {"cell": {"a": 4.779, "b": 4.779, "c": 9.581}, "sites": [["V", "2m", 0, 0.2501, 0], ["V", "2n", 0, 0.2499, 0.5], ["V", "2s", 0.5, 0, 0.1206], ["V", "2s", 0.5, 0, 0.371], ["V", "4x", 0.2492, 0.5, 0.251], ["Pd", "1f", 0.5, 0.5, 0], ["Ga", "1h", 0.5, 0.5, 0.5], ["Ga", "2q", 0, 0, 0.2499]], "relaxed_in": "r²SCAN", "starting_structure": "a calculated one from the Alexandria database"}, "ground_state": {"method": "r²SCAN", "program": "our DFT code", "energy_above_hull_meV_per_atom": 22, "magnetic_order": "antiferromagnetic"}, "notes_on_the_results": {"notes": ["Within 1.5 eV of the Fermi level the density of states, per eV and atom and averaged over about 0.1 eV, is highest (1.74) at the lower end of that range. Within 1.5 eV of the Fermi level it is lowest (0.52) at +0.80 eV."]}, "run_times": {"this_property": ["Our DFT code, r²SCAN single point with density of states (32 atoms, 128 k-points, 686-point k-mesh for the density of states, spin-polarised): 4.3 min on 32 vCPUs (AMD EPYC)."]}}